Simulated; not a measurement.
{"formula": "Ba3Ag2Sn7", "space_group": "Cmmm", "property": "orbital make-up of the electronic states", "method": {"name": "r²SCAN, with Löwdin's projections of the states", "program": "our DFT code", "known_error": "In our tests on 61 crystals, our DFT code and VASP agreed within 0.05 eV on a centre and 1 point on a share nine times in ten, but another choice of orbitals often changes a share by 10 to 60% of itself, and typically moves a centre by 0.1 eV, or by 0.3 for an early metal's d and 0.7 for a metal's p."}, "notes": ["Our DFT code projects the states on free atoms' orbitals, made orthogonal by Löwdin's method, and our own script averages over energy, so counts and shares are approximate.", "A shell's centre is the mean energy of the middle 80% of its filled states, over all its element's atoms, and its marks are the means around their 10% and 90% points. Its count includes its share of the bonds, so a formally empty shell has one too.", "Energies are from the Fermi level, and states are counted down to −12 eV, or −17 for Ba 5p, Sn 5s and Sn 5p. A shell may have gaps between its marks, so its centre is a mean and needn't be a level. Weight in a distant band can pull a mark far out, and the centre too.", "Densities of states are of both spins, and are converged to about 5%, except beside narrow peaks and in dips. Those at the Fermi level are averaged over about 0.1 eV, so beside a steep edge they take in its tail.", "The rest of the states lies in shells that aren't named, such as most elements' outer s, or in no orbital, as between the atoms. Most metals' empty p shells aren't projected on, so their neighbours' counts and shares take in part of that weight.", "The empty d shell of Ba is projected on for the shares, and not for the counts.", "The d shell of Ba is wide enough to take in part of the neighbours' states, so its weight at the Fermi level can be too high.", "These states are calculated without spin–orbit coupling, which would split Ba 5p and Sn 5p."], "structure": {"cell": {"a": 4.853, "b": 29.986, "c": 4.993}, "sites": [["Ba", "2a", 0, 0, 0], ["Ba", "4j", 0, 0.319, 0.5], ["Ag", "4i", 0, 0.1314, 0], ["Sn", "2c", 0.5, 0, 0.5], ["Sn", "4i", 0, 0.2234, 0], ["Sn", "4i", 0, 0.4162, 0], ["Sn", "4j", 0, 0.0835, 0.5]], "relaxed_in": "r²SCAN", "starting_structure": "a calculated one from the Alexandria database"}, "values": {"filled_shells": {"Ba 5p": {"electrons_per_atom": 6.0, "centre_eV": -13.71, "lower_mark_eV": -13.9, "upper_mark_eV": -13.0}, "Ag 4d": {"electrons_per_atom": 9.8, "centre_eV": -5.16, "lower_mark_eV": -5.9, "upper_mark_eV": -4.4}, "Sn 5s": {"electrons_per_atom": 1.7, "centre_eV": -6.97, "lower_mark_eV": -8.9, "upper_mark_eV": -2.8}, "Sn 5p": {"electrons_per_atom": 3.0, "centre_eV": -2.19, "lower_mark_eV": -6.5, "upper_mark_eV": -0.5}}, "states_at_the_fermi_level_per_eV_per_atom": 0.43, "mean_states_per_eV_per_atom_in_ranges_from_the_fermi_level": {"−1.5 to 0 eV": 0.57, "−0.3 to 0 eV": 0.5, "0 to 0.3 eV": 0.38, "0 to 1.5 eV": 0.4}, "shares_at_the_fermi_level_percent": {"Sn 5p": 61, "Ba 5d": 24, "Sn 5s": 8, "Ag 4d": 3, "the rest": 5}, "states_at_the_fermi_level_per_eV_per_atom_of_its_element": {"Ba 5d": 0.42, "Ag 4d": 0.068, "Sn 5s": 0.057, "Sn 5p": 0.44}}, "ground_state": {"method": "r²SCAN", "program": "our DFT code", "energy_above_hull_meV_per_atom": 86, "magnetic_order": "none"}, "notes_on_the_results": {"notes": ["Within 1.5 eV of the Fermi level the density of states, per eV and atom and averaged over about 0.1 eV, is highest (0.72) at −1.10 eV. It stays above half of that from −2.58 to +0.23 eV, which reaches beyond those 1.5 eV. Within 1.5 eV of the Fermi level it is lowest (0.27) at +0.35 eV."]}, "run_times": {"this_property": ["Our DFT code, r²SCAN single point with density of states, 2 runs (12 atoms, 448 k-points, 2,548-point k-mesh for the density of states): 2.5 to 2.7 min each on 16 vCPUs (Intel Xeon).", "Of these, the runs added for the analysis of the shells (methods run: r²SCAN) used 44 vCPU-minutes.", "Of these, the runs added for the analysis of the Fermi level (methods run: r²SCAN) used 40 vCPU-minutes.", "A calculation may also rest on runs that weren't added for it."]}}